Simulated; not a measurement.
{"formula": "AgPdSnSe4", "space_group": "Imma", "property": "plasma frequency and Fermi velocity", "method": {"name": "r²SCAN", "program": "The DFT code and BoltzTraP2 26.3.1", "known_error": "In our tests on 28 metals, its plasma frequencies missed the measured ones by 13% in the median and were mostly too high, most of all in the magnets Fe and FeSn, at 1.7 and 2.6 times the measured."}, "notes": ["BoltzTraP2 interpolated the bands from 110 irreducible k-points. The sums over the Fermi surface are at 300 K, without spin–orbit coupling. The plasma frequency is Drude's, unscreened. All electrons are taken to have one mean free path λ, which isn't calculated. Correlations that make electrons heavier are left out."], "values": {"plasma_frequency_eV": 2.53, "rms_fermi_velocity_1e5_m_per_s": 4.19, "resistivity_times_mean_free_path_1e-16_ohm_m2": 33.5, "lowest_plasma_frequency_eV": 2.27, "highest_plasma_frequency_eV": 2.86, "resistivity_times_mean_free_path_along_best_axis_1e-16_ohm_m2": 24.5, "resistivity_times_mean_free_path_along_worst_axis_1e-16_ohm_m2": 41.3}, "structure": {"cell": {"a": 7.866, "b": 7.936, "c": 10.76}, "sites": [["Ag", "4e", 0, 0.25, 0.6419], ["Pd", "4c", 0.25, 0.25, 0.25], ["Sn", "4a", 0, 0, 0], ["Se", "8h", 0, 0.0357, 0.2472], ["Se", "8i", 0.2392, 0.25, 0.0133]], "relaxed_in": "r²SCAN", "starting_structure": "a calculated one from the Alexandria database"}, "ground_state": {"method": "r²SCAN", "program": "dft", "energy_above_hull_meV_per_atom": 8, "magnetic_order": "none"}, "notes_on_the_results": {"notes": ["The plasma frequency is 2.86 eV along b, 2.42 along a and 2.27 along c, with a root mean square of 2.53. On their own k-mesh, these sums have 0.33 states per eV and atom at the Fermi level.", "The resistivity times λ is 24.5 × 10⁻¹⁶ Ω m² along b, 40.6 along a and 41.3 along c, with a harmonic mean of 33.5."]}, "run_times": {"this_property": ["r²SCAN single point with band energies, 3 runs (14 atoms, 5×5×5 k-mesh): from 14 s (bands at 46 k-points) to 31 s (bands at 320 k-points) on 16 vCPUs (AMD EPYC), summing to 66 s.", "BoltzTraP2, band interpolation and Boltzmann transport, 2 runs (14 atoms, 4 bands): 3 s (46 irreducible k-points) and 3 s (110 irreducible k-points) on 4 vCPUs (AMD EPYC).", "Together these used 18 vCPU-minutes."]}}